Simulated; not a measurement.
{"material": "amorphous SiO₂/largely crystalline HfO₂ with an oxide layer of Nd, at 3.6×10¹⁴ cations/cm²", "family": "thinner and thicker dipole layers between amorphous silica and largely crystalline hafnia", "design": {"dopant": "Nd", "codopant": null, "share": 50, "cations": 4}, "added_cations_1e14_per_cm2": {"Nd": 3.63}, "method": "Learned potentials made this structure. NEP89 quenched the two films, and PET-MAD relaxed them, and then, with every mass set to 25 u, melted the middle of the stack at 5000 K, held it at 3200 K for 4.5 ps, cooled it to 1400 K in 9 ps and then to 100 K, and relaxed it. r²SCAN in our DFT code at 500 eV (PAW, Γ point, dipole correction) then relaxed it for up to 12 steps, towards 0.12 eV/Å. Atoms tagged 0 stayed where the potentials put them, and those tagged 2 moved as one body. The undoped stacks' and crystalline oxides' values were calculated beforehand in our DFT code, with the same PAW files. A threshold shift is the vacuum step of a blank, which is the same stack with a layer of HfO₂, less this stack's. The learned potential is poor for open 4f shells, so it melted La in place of Nd, and only the DFT relaxation tells the two apart. There Nd is trivalent, with its 4f electrons held in the core, so their levels are left out of the gap. The blank's layer has as many cations as this one. What HSE06 adds to the blank is taken from a blank with eight. No cell was tested for whether bonds still join the silica to the hafnia.", "check_against_measurements": "At this dose the method failed its check. With La, Al and Y, mean shifts from the blank were 0.165 V off, where predicting no shift gives 0.166, though the three came out in the measured order. From the stack with no layer, which wasn't the check's zero, they were 0.05 V off. The measured values were interpolated or scaled from other doses, and the other elements and quantities are unchecked at this one. No measured shift was compared for Nd.", "limits": "There is no silicon channel, gate metal or fixed charge, and the layer was put at the interface by hand. The potentials have no explicit long-range electrostatics. PET-MAD's energies favour large dipoles more than r²SCAN's do, so it probably exaggerates differences between layers. The slab's free faces can set its gap. The melt's height is fixed by an assumed volume for each oxide, which the added thickness mostly repeats.", "note": "This is one small glass. Its step scatters from glass to glass by 0.6 to 1.2 V, depending on the layer, so only the mean of many is a prediction. A state's shares are as our DFT code divides it among the atoms, and another division would give other shares.", "caution": "Some of these results are doubtful; see the notes after them.", "zero_of_the_shifts": "The blank only adds HfO₂ to HfO₂, which should shift nothing, yet its vacuum step lies 0.21 ± 0.05 V from that of the stack with no layer, for an unknown cause. So the zero of these shifts is unsure by about that much, and those from the blank were mostly more negative than the measured ones.", "threshold_shift_of_all_cells_V": {"mean": -0.3, "standard_error": 0.073, "cells": 127, "mean_from_the_stack_with_no_layer": -0.086}, "r2SCAN": {"vacuum_step_hafnia_less_silica_eV": -1.806, "slab_gap_eV": 3.963, "highest_filled_state_shares": {"Si": 0.02, "O": 0.95, "Hf": 0.01, "Nd": 0.02}, "lowest_empty_state_shares": {"Si": 0.0, "O": 0.4, "Hf": 0.6, "Nd": 0.0}, "threshold_shift_V": 0.275, "largest_force_left_eV_per_angstrom": 0.112, "dopants": {"Nd": {"effective_coordination_number": 4.91, "oxygen_bond_angstrom": 2.384, "share_of_its_oxygens_on_Si": 0.33, "share_of_its_oxygens_on_Hf": 0.83}}, "Si_O_Si_bridges": 44, "oxygens_on_one_Si": 8, "O_O_bonds": 0}, "structure_from_the_learned_potentials": {"cell_angstrom": [10.5, 10.5, 28.0], "elements": "Si O O Si O O O O O O O O O O Si O O O O Si O Si O Si O O O Si O O Si O Si Si O O O O O Si O O Si Si Si Si Si O O O O O O Si Si O O O Si Si Si Si O O O O O O Si Si O O O O Hf O O Hf Hf O O Hf O O O O O Hf Hf O O Hf Hf O O Hf O O O O O Hf O O O Hf Hf Hf O O Hf O O O Hf O O O O O O O O Hf O Hf Hf Hf Hf O O O O O O O O Hf Hf Hf Hf O O O Nd Nd O Nd O Nd O O O O", "tags": "1001111100110100100000001010110110011001000101000001100100111100111110012212212222211111122211212111212122211212122211221122112121112212122211111111111111", "positions_angstrom": [[5.259, 5.065, 9.868], [6.033, 1.217, 6.345], [3.886, 8.082, 8.661], [3.106, 3.247, 11.109], [4.457, 3.262, 14.964], [3.715, 5.93, 13.947], [7.709, 1.646, 10.509], [6.39, 3.974, 10.211], [4.447, 2.524, 8.071], [1.002, 2.716, 5.308], [4.0, 2.847, 12.389], [8.289, 3.728, 11.896], [8.086, 0.843, 8.031], [1.133, 8.158, 9.569], [3.244, 1.565, 8.601], [6.092, 9.52, 7.877], [2.168, 6.323, 11.584], [9.304, 9.105, 8.08], [6.905, 5.936, 6.073], [1.547, 9.244, 5.912], [5.449, 5.414, 8.324], [9.769, 4.477, 8.541], [0.288, 3.91, 7.44], [2.596, 6.413, 6.035], [4.31, 7.872, 16.148], [10.462, 9.365, 5.633], [7.658, 9.774, 10.438], [6.982, 0.121, 7.047], [3.837, 4.409, 10.244], [1.635, 3.808, 11.537], [2.14, 1.703, 5.923], [7.56, 5.071, 14.002], [2.95, 6.954, 12.88], [4.805, 9.402, 8.848], [7.857, 9.764, 5.979], [8.863, 3.413, 9.285], [9.999, 0.04, 9.88], [8.753, 5.523, 7.85], [1.642, 5.239, 5.437], [4.875, 2.342, 13.689], [5.622, 3.816, 6.172], [9.032, 7.354, 6.016], [8.516, 5.862, 6.286], [7.779, 3.544, 13.427], [4.952, 2.414, 6.521], [8.253, 8.783, 11.603], [9.152, 8.893, 6.444], [4.192, 6.049, 6.015], [2.104, 0.169, 5.371], [2.278, 7.878, 5.33], [9.487, 4.816, 5.425], [2.892, 1.963, 10.119], [9.358, 8.016, 10.626], [5.515, 5.344, 6.688], [2.284, 7.912, 8.412], [5.185, 9.206, 10.402], [2.138, 6.531, 7.59], [2.01, 1.713, 7.559], [8.403, 0.473, 9.637], [10.154, 8.911, 9.51], [0.914, 5.271, 11.235], [7.784, 3.234, 10.466], [3.814, 0.082, 8.439], [1.738, 9.137, 7.515], [0.236, 5.174, 9.736], [10.27, 5.65, 12.311], [5.4, 6.456, 10.664], [2.655, 1.651, 16.618], [5.41, 7.914, 11.36], [0.465, 4.179, 5.85], [3.65, 2.209, 5.573], [4.167, 7.954, 12.42], [7.197, 10.06, 22.626], [1.949, 3.049, 22.643], [7.902, 8.273, 18.605], [1.949, 10.054, 22.631], [4.392, 6.546, 22.692], [1.551, 8.416, 18.45], [5.821, 3.05, 21.151], [9.636, 3.053, 22.689], [7.196, 3.057, 22.619], [0.576, 10.055, 21.159], [9.638, 6.556, 22.683], [9.208, 3.198, 14.185], [1.454, 0.172, 14.445], [6.75, 8.104, 17.031], [5.98, 3.077, 19.035], [2.531, 5.174, 18.588], [7.592, 4.499, 18.366], [1.949, 6.556, 22.641], [4.392, 3.044, 22.687], [0.578, 3.056, 21.168], [2.323, 6.136, 15.524], [0.77, 2.514, 18.824], [9.961, 4.804, 20.874], [2.458, 1.359, 18.564], [1.985, 8.302, 20.679], [8.315, 10.365, 18.546], [5.834, 9.865, 19.041], [3.365, 3.224, 18.618], [7.233, 8.304, 20.674], [9.727, 5.272, 14.134], [9.96, 8.306, 20.868], [1.489, 7.741, 16.563], [1.988, 4.807, 20.686], [8.491, 8.305, 22.256], [3.241, 1.297, 22.264], [6.713, 1.199, 18.539], [3.166, 9.761, 18.109], [7.235, 4.812, 20.67], [4.672, 3.23, 16.955], [4.392, 10.047, 22.69], [8.951, 4.698, 16.887], [9.638, 10.055, 22.682], [8.488, 1.304, 22.253], [7.232, 1.305, 20.668], [6.487, 2.607, 13.47], [0.816, 6.518, 19.087], [9.96, 1.308, 20.869], [4.705, 1.298, 20.868], [1.935, 7.658, 13.953], [6.24, 4.54, 16.895], [4.71, 4.801, 20.877], [3.241, 8.296, 22.265], [8.346, 2.528, 18.342], [4.851, 8.209, 18.105], [8.488, 4.804, 22.256], [9.824, 1.163, 18.224], [5.822, 10.05, 21.157], [1.235, 5.088, 17.114], [5.504, 1.391, 16.998], [3.7, 5.182, 16.754], [1.985, 1.309, 20.68], [4.708, 8.298, 20.874], [6.87, 7.998, 12.078], [7.198, 6.556, 22.635], [4.611, 0.795, 13.951], [0.579, 6.555, 21.164], [5.827, 6.551, 21.162], [3.244, 4.798, 22.27], [10.046, 6.287, 17.325], [8.537, 6.32, 18.756], [5.922, 6.785, 19.07], [1.108, 4.767, 14.617], [3.461, 10.065, 15.36], [0.907, 2.3, 15.075], [8.994, 9.244, 12.951], [5.819, 6.232, 15.348], [3.229, 7.068, 18.654], [10.304, 9.143, 14.817], [0.793, 10.305, 18.998], [9.701, 6.848, 15.331], [10.112, 0.874, 16.353], [9.81, 8.328, 17.78]]}, "structure_after_r2SCAN": {"cell_angstrom": [10.5, 10.5, 28.0], "elements": "Si O O Si O O O O O O O O O O Si O O O O Si O Si O Si O O O Si O O Si O Si Si O O O O O Si O O Si Si Si Si Si O O O O O O Si Si O O O Si Si Si Si O O O O O O Si Si O O O O Hf O O Hf Hf O O Hf O O O O O Hf Hf O O Hf Hf O O Hf O O O O O Hf O O O Hf Hf Hf O O Hf O O O Hf O O O O O O O O Hf O Hf Hf Hf Hf O O O O O O O O Hf Hf Hf Hf O O O Nd Nd O Nd O Nd O O O O", "tags": "1001111100110100100000001010110110011001000101000001100100111100111110012212212222211111122211212111212122211212122211221122112121112212122211111111111111", "positions_angstrom": [[5.229, 5.033, 9.853], [6.033, 1.217, 6.345], [3.886, 8.082, 8.661], [3.035, 3.245, 11.04], [4.316, 3.113, 14.848], [3.526, 5.787, 13.819], [7.749, 1.65, 10.534], [6.358, 3.936, 10.196], [4.447, 2.524, 8.071], [1.002, 2.716, 5.308], [3.913, 2.822, 12.306], [8.201, 3.762, 11.939], [8.086, 0.843, 8.031], [1.128, 8.17, 9.566], [3.244, 1.565, 8.601], [6.092, 9.52, 7.877], [2.161, 6.341, 11.434], [9.304, 9.105, 8.08], [6.905, 5.936, 6.073], [1.547, 9.244, 5.912], [5.449, 5.414, 8.324], [9.769, 4.477, 8.541], [0.288, 3.91, 7.44], [2.596, 6.413, 6.035], [3.834, 7.662, 15.937], [10.462, 9.365, 5.633], [7.61, 9.77, 10.373], [6.982, 0.121, 7.047], [3.795, 4.378, 10.168], [1.568, 3.829, 11.436], [2.14, 1.703, 5.923], [7.292, 4.904, 13.999], [2.871, 6.906, 12.791], [4.805, 9.402, 8.848], [7.857, 9.764, 5.979], [8.884, 3.443, 9.344], [9.985, 0.028, 9.897], [8.753, 5.523, 7.85], [1.642, 5.239, 5.437], [4.724, 2.196, 13.576], [5.622, 3.816, 6.172], [9.032, 7.354, 6.016], [8.516, 5.862, 6.286], [7.569, 3.399, 13.421], [4.952, 2.414, 6.521], [8.195, 8.768, 11.53], [9.152, 8.893, 6.444], [4.192, 6.049, 6.015], [2.104, 0.169, 5.371], [2.278, 7.878, 5.33], [9.487, 4.816, 5.425], [2.826, 1.937, 10.096], [9.312, 8.002, 10.578], [5.515, 5.344, 6.688], [2.284, 7.912, 8.412], [5.143, 9.186, 10.413], [2.138, 6.531, 7.59], [2.01, 1.713, 7.559], [8.401, 0.475, 9.634], [10.147, 8.907, 9.504], [0.902, 5.31, 11.12], [7.769, 3.242, 10.483], [3.814, 0.082, 8.439], [1.738, 9.137, 7.515], [0.264, 5.24, 9.625], [10.214, 5.703, 12.129], [5.338, 6.412, 10.673], [2.305, 1.548, 16.408], [5.362, 7.879, 11.35], [0.465, 4.179, 5.85], [3.65, 2.209, 5.573], [4.138, 7.893, 12.441], [6.714, 9.827, 22.374], [1.466, 2.816, 22.392], [7.441, 8.024, 18.344], [1.466, 9.82, 22.379], [3.909, 6.313, 22.44], [1.088, 8.212, 18.222], [5.338, 2.816, 20.9], [9.153, 2.82, 22.438], [6.713, 2.823, 22.368], [0.093, 9.821, 20.908], [9.155, 6.323, 22.431], [9.0, 3.03, 14.144], [1.308, 0.025, 14.263], [6.31, 7.806, 16.752], [5.54, 2.829, 18.771], [2.104, 4.96, 18.38], [7.251, 4.243, 18.158], [1.465, 6.323, 22.39], [3.909, 2.811, 22.435], [0.095, 2.822, 20.917], [2.062, 6.008, 15.359], [0.296, 2.271, 18.559], [9.478, 4.571, 20.622], [2.016, 1.173, 18.335], [1.502, 8.068, 20.428], [7.864, 10.11, 18.254], [5.39, 9.61, 18.792], [2.924, 3.008, 18.468], [6.75, 8.07, 20.423], [9.557, 5.106, 13.845], [9.476, 8.072, 20.616], [1.077, 7.554, 16.349], [1.505, 4.573, 20.435], [8.008, 8.071, 22.005], [2.758, 1.063, 22.013], [6.276, 0.932, 18.287], [2.702, 9.578, 17.871], [6.752, 4.578, 20.419], [4.318, 3.055, 16.848], [3.908, 9.813, 22.438], [8.657, 4.408, 16.762], [9.155, 9.821, 22.431], [8.005, 1.071, 22.002], [6.748, 1.072, 20.416], [6.344, 2.396, 13.344], [0.363, 6.29, 18.849], [9.477, 1.074, 20.618], [4.222, 1.064, 20.616], [1.77, 7.549, 13.811], [5.915, 4.345, 16.726], [4.227, 4.567, 20.625], [2.757, 8.063, 22.014], [7.902, 2.233, 18.065], [4.375, 7.973, 17.871], [8.005, 4.571, 22.005], [9.39, 0.892, 17.921], [5.339, 9.817, 20.905], [0.889, 4.928, 16.86], [5.0, 1.114, 16.796], [3.372, 4.969, 16.624], [1.502, 1.076, 20.428], [4.225, 8.065, 20.622], [6.842, 7.955, 12.014], [6.715, 6.322, 22.384], [4.409, 0.657, 13.782], [0.096, 6.322, 20.913], [5.344, 6.317, 20.91], [2.76, 4.564, 22.018], [9.654, 6.07, 17.078], [8.097, 6.106, 18.513], [5.457, 6.578, 18.832], [0.894, 4.577, 14.387], [3.26, 10.031, 15.258], [0.613, 2.085, 14.866], [8.913, 9.26, 12.867], [5.501, 6.008, 15.211], [2.765, 6.864, 18.444], [10.199, 8.956, 14.658], [0.314, 10.074, 18.772], [9.434, 6.624, 15.071], [9.821, 0.584, 16.079], [9.37, 8.102, 17.531]]}, "notes_on_the_results": {"known_limit": "Where our DFT code holds a lanthanide's 4f shell in the core, it uses pslibrary's PAW files with an added f projector. That projector was set by agreement with VASP, so a repeat in VASP isn't wholly independent. "}, "run_times": ["melt and quench of 2 cells with the learned potential PET-MAD, 64 runs (154 atoms): 2,499 to 5,071 s each on 4 vCPUs (AMD EPYC, Intel Xeon).", "r²SCAN relaxation in our DFT code, 127 runs (154 atoms): 107 to 627 s each on 16 vCPUs (AMD EPYC, Intel Xeon).", "HSE06 single point in our DFT code, 4 runs (154 atoms): 523 to 857 s each on 16 vCPUs (AMD EPYC, Intel Xeon)."]}